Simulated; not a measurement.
{"material": "amorphous Zr₆₃Ta₂₀La₁₇ oxide", "nominal_atomic_percent": {"La": 5.64, "O": 66.83, "Ta": 6.63, "Zr": 20.9}, "how_its_cells_were_made": "The learned potential PET-MAD-S 1.6 cooled 6 melts of about 98 atoms (starting temperature 3800 to 4200 K) at 83 to 92 K/ps, with its pressure corrected to DFT's, to 45% of their starting temperature, and then to 300 K in a few ps. VASP, in r²SCAN+rVV10 without spin, then relaxed each glass's atoms and volume at 0 K. Springs kept the hot anions from pairing. So fast a quench leaves more disorder than a real glass has, and the composition may really crystallise or unmix.", "cell": "Number 6 of 6. One cell's values scatter about the glass's.", "atoms_in_the_cell": {"La": 6, "O": 66, "Ta": 6, "Zr": 21}, "structure": {"method": "A learned potential's quench, last relaxed in r²SCAN+rVV10 by our DFT code.", "cubic_cell_side_angstrom": 10.862, "positions_angstrom": {"La": [[5.29, 0.75, 2.62], [2.07, 9.54, 8.38], [5.92, 10.72, 6.6], [9.43, 8.6, 3.68], [1.36, 3.11, 7.23], [2.81, 9.08, 1.32]], "O": [[2.52, 6.6, 1.09], [3.22, 7.12, 8.86], [6.12, 5.72, 6.34], [7.2, 1.74, 5.7], [3.81, 7.0, 6.01], [6.51, 0.52, 0.55], [0.94, 10.54, 10.67], [6.69, 3.07, 8.03], [1.18, 2.34, 0.93], [2.63, 4.75, 5.74], [8.26, 7.13, 8.34], [10.24, 9.08, 8.27], [5.94, 8.3, 7.85], [2.4, 10.66, 3.13], [7.65, 1.15, 3.02], [6.69, 8.48, 10.58], [10.02, 10.08, 1.89], [1.16, 10.46, 5.98], [9.9, 2.11, 6.21], [7.7, 6.49, 1.27], [8.27, 6.27, 3.82], [9.28, 10.67, 4.96], [0.24, 7.9, 1.84], [8.77, 4.21, 1.51], [0.27, 5.13, 0.85], [2.62, 7.56, 3.68], [7.58, 9.24, 2.23], [8.52, 4.43, 6.61], [2.81, 4.96, 3.16], [4.09, 0.36, 8.19], [3.81, 0.52, 0.69], [5.95, 4.41, 1.04], [4.92, 9.08, 2.51], [3.86, 9.73, 5.43], [1.24, 8.08, 10.26], [8.8, 0.94, 8.27], [4.91, 2.3, 10.04], [3.31, 4.49, 0.05], [10.26, 1.84, 3.31], [5.35, 5.53, 8.99], [5.62, 6.56, 2.95], [4.63, 3.53, 6.37], [3.89, 2.78, 2.34], [2.52, 4.76, 8.39], [9.21, 7.21, 5.94], [0.07, 4.5, 3.46], [5.69, 4.0, 3.97], [9.35, 7.68, 10.56], [0.59, 0.65, 8.26], [4.07, 9.39, 10.05], [6.53, 10.62, 8.94], [0.18, 6.86, 4.24], [2.07, 2.15, 5.1], [8.3, 3.67, 4.21], [10.79, 5.82, 9.27], [8.17, 4.31, 9.74], [0.22, 5.4, 6.46], [8.08, 9.56, 7.01], [4.37, 1.28, 4.72], [4.85, 7.07, 0.61], [9.65, 1.8, 0.44], [6.38, 8.57, 5.08], [10.52, 3.02, 9.02], [2.11, 2.15, 9.53], [1.24, 7.76, 7.01], [9.08, 10.17, 10.44]], "Ta": [[8.85, 1.63, 4.53], [6.44, 7.91, 1.55], [10.57, 9.0, 0.3], [2.57, 0.25, 4.88], [0.39, 1.5, 10.03], [5.01, 0.31, 9.87]], "Zr": [[7.23, 4.89, 2.73], [9.64, 5.24, 4.96], [4.12, 5.35, 7.21], [7.23, 7.39, 6.5], [9.26, 5.62, 10.82], [3.64, 3.37, 4.43], [10.49, 3.21, 1.92], [1.8, 6.62, 5.52], [8.74, 2.92, 8.03], [1.89, 5.96, 9.99], [6.14, 3.94, 9.83], [3.15, 2.49, 0.45], [8.06, 9.11, 9.03], [4.18, 5.37, 1.7], [5.04, 7.6, 9.49], [9.93, 10.77, 6.99], [6.64, 3.74, 5.85], [4.53, 8.07, 4.37], [8.42, 0.36, 1.23], [1.13, 6.13, 2.54], [10.27, 7.03, 7.71]]}}, "density": {"method": "The volume that VASP's r²SCAN+rVV10 gave after the learned potential's quench.", "known_error": "It was 4% from the measured density (root mean square) in 45 oxide glasses and dense films.", "g_per_cm3": 6.34}, "thermal_conductivity": {"method": "Calculated by the harmonic theory of Allen and Feldman, in r²SCAN+rVV10 without spin, by our plane-wave PAW DFT code. That relaxed the cell's atoms again at its volume, to 0.003 eV/Å, and found its force constants by perturbation theory, at 500 eV and Γ. They were interpolated to 4×4×4 wavevectors, with the long-ranged forces of the Born charges. A mode's diffusivity sums its couplings to the others by the heat flux, and we gave that sum's delta function a Gaussian's standard deviation of 1.1 meV, which is four spacings of the lower half of the modes. The modes have Bose–Einstein statistics, and the structure is frozen at every temperature. Anharmonicity, the long free paths of sound waves, any electrons' heat and a film's interfaces are left out.", "known_error": "It usually reads low, and it failed its check on films. For about 55 bulk oxide glasses at room temperature, it gave a median 0.8 of the measured value, and 0.65 to 1.1 for eight in ten. About a quarter of those were measured as diffusivities, which we multiplied by our own heat capacities. For 19 oxide and nitride films the median was 0.8 too, but that range was 0.5 to 1.6, and it predicted the changes between one laboratory's films no better than assuming none. In–Zn and In–Ga–Zn oxides read 0.45 to 0.75, and no oxide of Hf or Zr could be checked. Other temperatures are nearly unchecked, and the cold values can be much lower still, as Si₃N₄'s was at 100 K.", "at_300_k_w_per_m_k": 0.903, "along_x_y_and_z_at_300_k_w_per_m_k": [0.933, 0.834, 0.941], "by_temperature_w_per_m_k": {"100 K": 0.433, "150 K": 0.615, "200 K": 0.746, "250 K": 0.838, "300 K": 0.903, "400 K": 0.981, "500 K": 1.02, "600 K": 1.05}}, "dielectric_response": {"method": "Perturbation theory in r²SCAN+rVV10 by our DFT code, on a shifted 2×2×2 mesh, with the ions' part from the harmonic modes at Γ. One soft mode can dominate that part in a cell.", "known_error": "These weren't themselves checked against measurements. In 356 oxide cells both constants were a median 2% above those of a method in VASP, whose static constant erred by about 25% against measured oxides. That one was 1.6 to 1.8 times too high for five of nine films with much La or Zr, and only 0.4 to 0.6 of the four highest measured constants, those of Nb₂O₅, SrTa₂O₆, LaLuO₃ and a bismuth borate.", "electronic_dielectric_constant": 4.64, "static_dielectric_constant": 23.9, "mean_born_charges_e": {"La": 4.35, "O": -2.58, "Ta": 5.91, "Zr": 5.19}}, "run_times": ["r²SCAN+rVV10 relaxation, perturbation theory with a field and Allen–Feldman sums in our DFT code (99 atoms): 551 s on 16 vCPUs (AMD EPYC)."]}